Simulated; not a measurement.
{"formula": "Si", "crystal": "Si", "space_group": "Fd-3m", "property": "how much a point defect lowers the lattice thermal conductivity", "of": {"defect": "In on Si's site", "site": "8a (0.125, 0.125, 0.125)", "charge": 0, "unpaired_electrons": 1, "masses_amu": {"In": 114.8, "Si": 28.1}, "1e20_per_cm3_as_percent_of_the_atoms": 0.2}, "method": {"programs": "VASP 6.6.1, with our own scripts for the relaxations and force constants", "steps": ["The defect's spin and starting structure were taken from a separate search of ours in VASP, among several structures. By that search's energies in r²SCAN, set against HSE06's band edges, this is its stable charge for Fermi levels from 0 to 0.24 eV above the valence-band top, in a gap of 1.14 eV.", "The aim was to relax it in r²SCAN in supercells of 64 and 216 sites, and in HSE06 and PBEsol in 64, and to take its force constants from moving the nearby atoms by ±0.02 Å, for its scattering of phonons. The runs have a cutoff of 420 eV and one k-point, away from Γ, but for r²SCAN's relaxation in the small supercell, which has 4 symmetric ones."], "sites_in_the_supercells": {"small": 64, "large": 216}}, "no_result": "Relaxed in r²SCAN, in the small supercell with 4 symmetric k-points, its highest filled level lies only 0.04 eV below the lowest empty one of that spin. Its vibrations would then mix those levels, which force constants don't describe.", "structure": {"host": {"cell_in_Å": {"r²SCAN": {"a": 5.44}, "HSE06": {"a": 5.432}, "PBEsol": {"a": 5.436}}, "sites_in_r²SCAN": [["Si", "8a", 0.125, 0.125, 0.125]], "origin_choice": 2, "starting_structure": "a measured one from the Crystallography Open Database"}}, "run_times": ["r²SCAN relaxation in VASP (64 atoms): 494 s on 32 vCPUs (Intel Xeon)."]}